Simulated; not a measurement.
{"material": "amorphous Mg₀.₈Sn₀.₂O₁.₂ on GaN", "family": "amorphous insulators on GaN and silicon carbide", "design": {"channel": "GaN", "host": "Mg", "guest": "Sn", "share": 0.2, "nitrogen": 0}, "what": "one cell of amorphous Mg₀.₈Sn₀.₂O₁.₂", "formula": "Mg44Sn11O66", "method": "Quenched from the melt with the learned potential PET-MAD, which also gave the vibrations, and relaxed with its cell in r²SCAN (our DFT code). The gap with vibrations is from one snapshot, so its difference from the gap at rest is noisy. A gap is at Γ. It passes over one filled level for every 20 anions, and up to as many empty ones that are spread over fewer than ten atoms. The optical permittivity is from r²SCAN in VASP.", "check_against_measurements": {"summary": "Barriers for holes were compared with 18 photoemission values from three groups, mostly of simple oxides on GaN. A change of insulator within one group's values was 0.63 eV off, against 1.03 eV for predicting no change, but among the metal oxides alone it was hardly better than predicting no change. Barriers for electrons failed the same check (1.6 eV off, no better than no change), and oxynitrides, the interface's own dipole and the other properties are unchecked.", "properties": {"barrier for holes": {"bar": "missed, with an error in a change of 0.63 eV, where 0.5 was allowed and predicting no change gives 1.03", "least_change_taken_as_resolved": "0.65 eV"}}, "failed": {"barrier for electrons": "an error in a change of 1.63 eV, against a bar of 0.50 and 1.60 for predicting no change"}}, "known_limit": "Against 12 measured cases on GaN and SiC, ten of this method's conduction edges were within about 0.8 eV, as often high as low. MgO's was about 3 eV too low, and that of an oxide of Al and Ti 1.5 eV too high. So a change in the barrier for electrons between insulators was no better than predicting none.", "caveats": ["By our own rule, a cell is partly crystallised if its cations' strongest Bragg peak is over half a perfect crystal's. Glassy ones have 0.15 to 0.4 of it, and some lie between.", "The hybrid's gaps of these glasses can miss those of real films by about 2 eV either way. Silica's is 9.9 eV against a measured 8.9 (Afanas'ev and Stesmans, 2000), and MgO's barriers on GaN are 2.3 eV for holes and 0.1 for electrons, against a measured 1.2 and 2.8 (Supardan and colleagues, 2019)."], "quench_ps": 13.8, "partly_crystallised": false, "density_g_cm3": 3.921, "optical_permittivity_zz": 3.172, "gap_ev": {"r2scan": 2.504, "hse06": 3.515, "dielectric_dependent_pbe0": 4.857, "dielectric_dependent_pbe0_with_vibrations": 4.737}, "cations": {"Mg": {"anions_around": 4.682, "median_bond_angstrom": 2.035}, "Sn": {"anions_around": 5.455, "median_bond_angstrom": 2.058}}, "largest_force_left_ev_angstrom": 0.047, "structure_from_learned_potential": {"lattice_angstrom": [[11.308, 0.0, 0.0], [0.0, 11.308, 0.0], [0.0, 0.0, 11.308]], "sites_fractional": [["O", 0.1904, 0.8805, 0.9886], ["Sn", 0.5075, 0.1568, 0.3515], ["O", 0.0358, 0.0434, 0.703], ["O", 0.3079, 0.8679, 0.2914], ["Mg", 0.8603, 0.0811, 0.7676], ["O", 0.0467, 0.2375, 0.5511], ["Mg", 0.7893, 0.8283, 0.6276], ["O", 0.5264, 0.817, 0.8804], ["Mg", 0.3741, 0.1597, 0.5692], ["O", 0.2845, 0.222, 0.6953], ["O", 0.0783, 0.4206, 0.2715], ["O", 0.9227, 0.1501, 0.3625], ["Mg", 0.4726, 0.3676, 0.1223], ["O", 0.9565, 0.4857, 0.4688], ["Mg", 0.2945, 0.8162, 0.1267], ["O", 0.4483, 0.1834, 0.1824], ["Mg", 0.8542, 0.7628, 0.9164], ["Mg", 0.9628, 0.4283, 0.8749], ["Mg", 0.2495, 0.4163, 0.6598], ["Mg", 0.9158, 0.4951, 0.3027], ["Mg", 0.6556, 0.2688, 0.5652], ["Sn", 0.7441, 0.6607, 0.1924], ["Mg", 0.2191, 0.4155, 0.9255], ["Mg", 0.1834, 0.9881, 0.3432], ["O", 0.5833, 0.9952, 0.3368], ["Mg", 0.2019, 0.5064, 0.1795], ["Mg", 0.8066, 0.5884, 0.5129], ["O", 0.4171, 0.9626, 0.0646], ["Mg", 0.0324, 0.7842, 0.4983], ["O", 0.5102, 0.4483, 0.2759], ["O", 0.5092, 0.2752, 0.9713], ["Mg", 0.1267, 0.5121, 0.4323], ["O", 0.2392, 0.1378, 0.9785], ["O", 0.8468, 0.0279, 0.1808], ["Sn", 0.539, 0.1086, 0.0391], ["O", 0.6917, 0.2032, 0.1043], ["Mg", 0.662, 0.2805, 0.8753], ["Mg", 0.9218, 0.964, 0.3369], ["O", 0.6558, 0.9685, 0.0406], ["O", 0.7397, 0.4137, 0.5266], ["O", 0.4237, 0.6942, 0.0877], ["O", 0.3834, 0.254, 0.4166], ["Mg", 0.4783, 0.8579, 0.3136], ["Mg", 0.0665, 0.1832, 0.9632], ["O", 0.7497, 0.5735, 0.345], ["O", 0.96, 0.2498, 0.0825], ["O", 0.4614, 0.076, 0.8559], ["O", 0.9147, 0.5982, 0.164], ["O", 0.0909, 0.3046, 0.851], ["O", 0.1605, 0.5702, 0.6498], ["O", 0.9117, 0.7101, 0.5899], ["Mg", 0.1972, 0.2322, 0.4417], ["Mg", 0.5492, 0.8173, 0.0512], ["O", 0.0811, 0.6823, 0.3666], ["O", 0.2593, 0.0678, 0.4853], ["O", 0.2819, 0.6746, 0.8703], ["O", 0.0724, 0.7577, 0.7907], ["Sn", 0.126, 0.6992, 0.9567], ["O", 0.7123, 0.1116, 0.8578], ["Sn", 0.2387, 0.7182, 0.703], ["Mg", 0.6669, 0.9245, 0.8562], ["Mg", 0.2636, 0.7266, 0.3887], ["Sn", 0.014, 0.7397, 0.2108], ["O", 0.3452, 0.4191, 0.8075], ["Mg", 0.2765, 0.2123, 0.137], ["Sn", 0.9054, 0.3478, 0.5706], ["Mg", 0.9954, 0.9606, 0.0849], ["O", 0.4528, 0.7127, 0.4025], ["O", 0.1649, 0.1714, 0.2673], ["O", 0.9586, 0.0481, 0.939], ["O", 0.0656, 0.9111, 0.2298], ["O", 0.4189, 0.7124, 0.6718], ["O", 0.8159, 0.1909, 0.6261], ["O", 0.2931, 0.918, 0.7478], ["Sn", 0.0078, 0.2598, 0.2516], ["O", 0.2918, 0.5625, 0.3206], ["Mg", 0.4472, 0.6601, 0.9095], ["Mg", 0.9869, 0.608, 0.7058], ["Mg", 0.3799, 0.4304, 0.4086], ["Mg", 0.9447, 0.0839, 0.5318], ["O", 0.6559, 0.2403, 0.3767], ["O", 0.2046, 0.7976, 0.5496], ["O", 0.6793, 0.6951, 0.5782], ["Mg", 0.6754, 0.4149, 0.3461], ["Mg", 0.4677, 0.8669, 0.73], ["O", 0.8674, 0.6071, 0.8541], ["Mg", 0.7755, 0.1766, 0.2676], ["O", 0.7173, 0.7204, 0.0153], ["O", 0.2307, 0.3932, 0.4932], ["Mg", 0.174, 0.9687, 0.5954], ["O", 0.2926, 0.3828, 0.0899], ["O", 0.8461, 0.8038, 0.2595], ["O", 0.5685, 0.5439, 0.8518], ["Mg", 0.4495, 0.6113, 0.2438], ["Mg", 0.4987, 0.4426, 0.7319], ["O", 0.8339, 0.8896, 0.7986], ["Mg", 0.7156, 0.919, 0.2081], ["O", 0.1697, 0.6811, 0.1318], ["O", 0.8361, 0.3474, 0.2607], ["Mg", 0.7962, 0.3522, 0.0938], ["O", 0.5687, 0.2836, 0.7276], ["O", 0.4722, 0.4799, 0.5609], ["Sn", 0.3133, 0.9859, 0.9164], ["O", 0.814, 0.9552, 0.4983], ["Mg", 0.5843, 0.1071, 0.7262], ["Sn", 0.7206, 0.5513, 0.9325], ["Sn", 0.5209, 0.6455, 0.5461], ["O", 0.7916, 0.383, 0.9227], ["Mg", 0.0159, 0.9205, 0.8244], ["O", 0.6066, 0.78, 0.2188], ["Mg", 0.8018, 0.0915, 0.0229], ["Mg", 0.1151, 0.2041, 0.7102], ["O", 0.9804, 0.7948, 0.0245], ["O", 0.6881, 0.5032, 0.1038], ["O", 0.0492, 0.9534, 0.4626], ["Mg", 0.6514, 0.9938, 0.5107], ["O", 0.0901, 0.5272, 0.9528], ["O", 0.9393, 0.4412, 0.7085], ["O", 0.5418, 0.124, 0.5486], ["O", 0.6174, 0.9396, 0.6785], ["Mg", 0.392, 0.2491, 0.8324]]}, "structure_after_r2scan": {"lattice_angstrom": [[11.232, 0.161, 0.047], [0.161, 11.421, -0.07], [0.047, -0.07, 11.329]], "sites_fractional": [["O", 0.2142, 0.8595, 0.9917], ["Sn", 0.5072, 0.1577, 0.3547], ["O", 0.0302, 0.0419, 0.6982], ["O", 0.3042, 0.8609, 0.2913], ["Mg", 0.8577, 0.0878, 0.7664], ["O", 0.0506, 0.2359, 0.5549], ["Mg", 0.7861, 0.8309, 0.6305], ["O", 0.5044, 0.8307, 0.8857], ["Mg", 0.3734, 0.1551, 0.5698], ["O", 0.2845, 0.2049, 0.7027], ["O", 0.0754, 0.4193, 0.27], ["O", 0.9214, 0.1642, 0.3698], ["Mg", 0.4643, 0.3587, 0.1266], ["O", 0.9546, 0.4883, 0.4655], ["Mg", 0.2954, 0.7972, 0.1329], ["O", 0.4505, 0.1843, 0.1858], ["Mg", 0.8571, 0.762, 0.9197], ["Mg", 0.9626, 0.4296, 0.8685], ["Mg", 0.2285, 0.422, 0.6629], ["Mg", 0.9144, 0.4992, 0.2988], ["Mg", 0.6557, 0.2752, 0.5697], ["Sn", 0.7434, 0.6656, 0.1915], ["Mg", 0.2171, 0.4062, 0.9275], ["Mg", 0.1833, 0.9889, 0.3391], ["O", 0.5751, 0.993, 0.3453], ["Mg", 0.1994, 0.5009, 0.1842], ["Mg", 0.8083, 0.5941, 0.5102], ["O", 0.4277, 0.9695, 0.0741], ["Mg", 0.0267, 0.7929, 0.4941], ["O", 0.5075, 0.4434, 0.2749], ["O", 0.5036, 0.2752, 0.9727], ["Mg", 0.1255, 0.5192, 0.4367], ["O", 0.2141, 0.0968, 0.0038], ["O", 0.8228, 0.0397, 0.2059], ["Sn", 0.5455, 0.1115, 0.0393], ["O", 0.6934, 0.2086, 0.0958], ["Mg", 0.6611, 0.2807, 0.8804], ["Mg", 0.9227, 0.974, 0.3294], ["O", 0.6627, 0.9685, 0.0393], ["O", 0.7415, 0.4181, 0.5303], ["O", 0.4307, 0.6897, 0.0901], ["O", 0.3806, 0.2538, 0.4218], ["Mg", 0.4747, 0.8567, 0.3164], ["Mg", 0.0607, 0.179, 0.9666], ["O", 0.7437, 0.5782, 0.3441], ["O", 0.9534, 0.241, 0.0876], ["O", 0.4613, 0.0793, 0.861], ["O", 0.9155, 0.6039, 0.1625], ["O", 0.0906, 0.297, 0.8574], ["O", 0.1629, 0.5822, 0.6356], ["O", 0.9123, 0.7139, 0.5882], ["Mg", 0.1966, 0.2324, 0.4428], ["Mg", 0.5515, 0.8221, 0.0544], ["O", 0.0774, 0.6901, 0.3619], ["O", 0.2641, 0.0645, 0.4805], ["O", 0.2859, 0.6637, 0.8605], ["O", 0.0754, 0.7575, 0.7901], ["Sn", 0.1326, 0.6908, 0.9521], ["O", 0.7092, 0.1117, 0.8558], ["Sn", 0.241, 0.7242, 0.6992], ["Mg", 0.6654, 0.9304, 0.8588], ["Mg", 0.2598, 0.7261, 0.3912], ["Sn", 0.0121, 0.7468, 0.2043], ["O", 0.3367, 0.4144, 0.8009], ["Mg", 0.2741, 0.1985, 0.1385], ["Sn", 0.9093, 0.3507, 0.5678], ["Mg", 0.0753, 0.9553, 0.0533], ["O", 0.4531, 0.7086, 0.3982], ["O", 0.1638, 0.1706, 0.2715], ["O", 0.9644, 0.0396, 0.9396], ["O", 0.066, 0.9172, 0.2183], ["O", 0.4212, 0.7116, 0.6631], ["O", 0.8186, 0.2008, 0.6309], ["O", 0.294, 0.9124, 0.7496], ["Sn", 0.0061, 0.2617, 0.2536], ["O", 0.2882, 0.56, 0.3244], ["Mg", 0.447, 0.6642, 0.914], ["Mg", 0.991, 0.6125, 0.702], ["Mg", 0.3772, 0.428, 0.4128], ["Mg", 0.9425, 0.0876, 0.5321], ["O", 0.6503, 0.247, 0.3809], ["O", 0.201, 0.8029, 0.548], ["O", 0.678, 0.6997, 0.5768], ["Mg", 0.6739, 0.419, 0.3481], ["Mg", 0.4692, 0.8618, 0.7224], ["O", 0.8659, 0.6067, 0.8493], ["Mg", 0.7725, 0.1885, 0.2724], ["O", 0.7136, 0.7232, 0.0104], ["O", 0.2255, 0.3935, 0.4964], ["Mg", 0.1738, 0.9719, 0.5895], ["O", 0.2845, 0.3709, 0.0908], ["O", 0.8444, 0.8077, 0.2571], ["O", 0.5667, 0.5491, 0.8492], ["Mg", 0.4481, 0.6046, 0.2458], ["Mg", 0.492, 0.4479, 0.7313], ["O", 0.8305, 0.8856, 0.7997], ["Mg", 0.709, 0.9235, 0.2177], ["O", 0.1696, 0.6708, 0.1289], ["O", 0.8313, 0.3546, 0.259], ["Mg", 0.7943, 0.3527, 0.091], ["O", 0.5652, 0.2868, 0.7324], ["O", 0.4801, 0.4782, 0.5562], ["Sn", 0.3317, 0.9703, 0.9205], ["O", 0.8144, 0.9594, 0.5067], ["Mg", 0.5835, 0.1086, 0.7269], ["Sn", 0.7196, 0.5541, 0.9305], ["Sn", 0.5255, 0.641, 0.5386], ["O", 0.7921, 0.3849, 0.9184], ["Mg", 0.0055, 0.9163, 0.8112], ["O", 0.6063, 0.7861, 0.2188], ["Mg", 0.8151, 0.0823, 0.0397], ["Mg", 0.1144, 0.1982, 0.7139], ["O", 0.9918, 0.7954, 0.019], ["O", 0.6927, 0.5105, 0.1013], ["O", 0.0487, 0.9591, 0.4549], ["Mg", 0.6489, 0.9931, 0.5124], ["O", 0.0908, 0.5245, 0.9407], ["O", 0.9662, 0.4415, 0.7011], ["O", 0.5452, 0.1285, 0.5529], ["O", 0.6155, 0.9388, 0.6804], ["Mg", 0.3999, 0.2512, 0.8237]]}, "run_times": ["r²SCAN and HSE06 on the channel's crystal in our DFT code (4 atoms): 11 s on 16 vCPUs (Intel Xeon).", "melt, quench and vibrations of the glass with PET-MAD, 6 runs (121 atoms): 2,521 to 2,920 s each on 4 vCPUs (AMD EPYC).", "r²SCAN relaxation of the glass in our DFT code, 6 runs (121 atoms): 97 to 384 s each on 16 vCPUs (AMD EPYC, Intel Xeon).", "levels of the glass in our DFT code, once with HSE06 and twice with dielectric-dependent PBE0, 6 runs (121 atoms): 263 to 393 s each on 16 vCPUs (AMD EPYC).", "melt and quench of the insulator on the channel with PET-MAD, 10 runs (309 atoms): 650 to 1,788 s each on 16 vCPUs (AMD EPYC, Intel Xeon).", "r²SCAN relaxation of the stack in our DFT code, 10 runs (399 atoms): 354 to 1,580 s each on 16 vCPUs (AMD EPYC, Intel Xeon)."]}